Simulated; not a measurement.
{"series": "Thermal ALD from Co(acac)3 and AlH3(N(CH3)3)", "what_changes": "the film or its face", "about": "These values are gathered from the members' own records, and the series may have further members that aren't given here. A pair of members is compared in the methods that have both. The methods disagree on it if two put it in opposite orders, each by more than any stated margin, and it's otherwise too close to tell if one is within that margin. Signs are counted likewise. A percentage is null where the mean size is within the margin. Agreement between methods doesn't show that they're right.", "quantities": [{"quantity": "the lowest temperature at which one dose of the precursor by itself leaves a C atom a nm² in broken ligands, in K", "methods_and_checks": ["Our own mean-field simulations of thermal ALD on one face of the film, every 25 °C from 50 to 650 °C, with rate constants from plane-wave DFT: rev-vdW-DF2's structures and vibrations, and each functional's single points. Doses are 10 Pa of the precursor for 2 s and 100 Pa of each co-reactant for 10 s. optB88-vdW is close kin to rev-vdW-DF2, and RPBE has no dispersion, which can give a molecule a false barrier to landing. The model has only the film's own surface and buries free carbon only where a quantity says so, so it can miss the decomposition that ends a real window. It assumes that by-products never return, so that an uphill cycle can run, that a dose of Si or B limits itself, and that just one layer of a compound film can react in a cycle, and mixes freely. It also assumes that H and a co-reactant's own species don't crowd the precursor's, though in DFT's layers they do. Many windows rest on that, so a note gives rev-vdW-DF2's value with shared crowding where it differs. Each cycle has its own list of steps, whose choice can change a carbon-bearing precursor's growth hundreds of times, and decide whether there is any. A full layer can jam, since a step's products need their whole size in it, which can give a false lack of growth. Growth can be very sensitive to those sizes: making one residue 7% smaller cut one cycle's a hundredfold, and giving fragments that differ only in H their own sizes, in place of one, moved some onsets by over 200 K, in several functionals alike. Growth counts as the film's where it's near its composition, the precursor doesn't go on depositing with its residues, and no one foreign solid stays favoured, with over one atom a nm² of its foreign elements on the face, through all the doses (in unlimited growth, the precursor's) of the last cycle, or of most of the last ones where they swing. One usually is after some dose, so a real film may be impure. Growth doesn't count as self-limited where a longer dose of the precursor, or of a co-reactant with Al or Zn, was found to raise the deposit steeply, to several layers. All four functionals put every checked deposition from a halide, a carbonyl or RuO4 too far uphill, by about half of its enthalpy's mean size, so a lack of growth, or etching, may be false even where they agree. This model missed our pass mark against published processes (70% of each outcome right, and temperatures within 50 K, better than guessing their median and 75% in order). So did an earlier version, whose cases guided its changes. It ran at its own doses, on flat faces, and is fitted to no case, but wasn't built blind to any. Growth counted, self-limited or not, at any temperature that the paper tried, unless one foreign solid stayed favoured. The figures are rev-vdW-DF2's. Its new cases are too few for a pass. Of 6 processes that grew the metal, it grew it in 3, but all of those are just old cases with one more dose. In 6 that grew an oxide or a nitride, it grew no metal, but nothing else either. For 7 precursors, its temperatures of decomposition were a mean 219 K from the published ones (42% of the absolute temperature; +162 K with its sign), or 120 K (23%; +40 K) if their carbon can become graphite, against 85 K for guessing their median. Many of the published ones are only upper bounds, and one is disputed. On the old cases, which are no test of the changes, it grew the metal in 19 of the 24 that did (RPBE in 4, and rev-vdW-DF2 in 2 if every adsorbate crowds every other), and wrongly in 3 of the 11 that didn't. It was off by 78 K (16%; +58 K) in 18 lowest reported temperatures of growth, against 47 K for guessing, and by 267 K (50%; +255 K) in 8 of decomposition, or 126 K (24%; +37 K) with graphite, against 86 K. Temperatures outside 50 to 650 °C count as those ends, and without graphite 9 of the 15 precursors didn't decompose below 650 °C. Most of the processes that grew the metal burn the ligands of Ru, Rh or Ir, and none confirms the model's growth from a chloride, or of a silicide or an aluminide. The model also missed our pass mark on published processes for Co, Cu, Ni, Pt, W and four nitrides, with no silicide or aluminide among them. They were listed beforehand, but the model was then changed after runs on closely related cycles, and a few weren't calculated. In rev-vdW-DF2 it grew the metal in 13 of 15 that did (7 if every adsorbate crowds every other, and 4 in RPBE), though two of those were only a Cu precursor's own decomposition. The count stayed at 13 until more of nitrogen's steps were added, which made it 14, but that came after these results had been seen, so the gain is no test. It grew the metal in just 2 of 12 more that had been set aside as poorer tests. It grew a conducting nitride in 2 of 10 that did, and only from 450 °C. Of 28 that gave an oxide, another nitride or nothing, it wrongly grew the conductor in 11 (4 with that crowding), and nothing in 14. With O₂ or O₃ as the only co-reactant, all 12 processes of Co, Cu, Ni and W really gave oxides, but it gave the metal in 7. It was off by a mean 122 K (23% of the absolute temperature; +89 K with its sign) in 11 lowest reported temperatures of growth, most of all on the nitrides, against 79 K for guessing their median. In 11 temperatures of decomposition, many only bounds and none on Cu or Ni, it was off by 264 K (51%; +264 K), or 135 K (26%; +84 K) with graphite, against 66 K. Those figures count as 650 °C the 2 that didn't grow below that, and the 7 that didn't decompose (1 with graphite)."], "members": [{"member": "Co(0001)", "note": "None up to 923 K in RPBE. Perhaps lower in rev-vdW-DF2, r²SCAN+rVV10 and optB88-vdW. With no Hubbard U, rev-vdW-DF2 forms CoO from its elements with a static energy of -1.58 eV, 32% less in size than r²SCAN+rVV10's -2.33, so it may miss an oxide. As the precursor lands, a ligand already lets go of much of its hold on the metal, so its binding includes that, and its first barriers aren't those of the whole molecule. Whether a search finds such a form is partly chance, and can make similar precursors' binding differ by over 2 eV. The precursor's carbon has no sink in the model's main runs, so any that stays shuts the face, and limits the growth by assumption. A lack of deposition by the precursor alone, or a window's upper end, is therefore no sign that it's stable. In the other limit, if its carbon can also become graphite with no barrier, which may be too easy, the precursor alone first goes on depositing at 175 °C in rev-vdW-DF2. Only bare C atoms and chains become graphite, so any other fragments can jam the face, and delay that by over 100 K. Near or below the simulated amounts of C*, DFT's layers rebuild the face or react, so their saturation is unsure, and a real face may go on reacting.", "rev-vdW-DF2": 323.0, "r²SCAN+rVV10": 323.0, "optB88-vdW": 323.0}, {"member": "CoAl(110)", "note": "None up to 923 K in RPBE. Perhaps lower in rev-vdW-DF2, r²SCAN+rVV10 and optB88-vdW. The precursor's carbon has no sink in the model's main runs, so any that stays shuts the face, and limits the growth by assumption. A lack of deposition by the precursor alone, or a window's upper end, is therefore no sign that it's stable. In the other limit, if its carbon can also become graphite with no barrier, which may be too easy, the precursor alone first goes on depositing at 550 °C in rev-vdW-DF2. Only bare C atoms and chains become graphite, so any other fragments can jam the face, and delay that by over 100 K.", "rev-vdW-DF2": 323.0, "r²SCAN+rVV10": 323.0, "optB88-vdW": 323.0}], "agreement": {"margin": 25.0, "all methods": {"on_each_member's_sign": {"agree": 2, "disagree": 0}, "on_each_pair's_order": {"agree": 0, "disagree": 0, "too_close_to_tell": 1}}, "r²SCAN+rVV10 against rev-vdW-DF2": {"on_each_member's_sign": {"agree": 2, "disagree": 0}, "on_each_pair's_order": {"agree": 0, "disagree": 0, "too_close_to_tell": 1}, "mean_difference": 0.0, "mean_absolute_difference_as_percent_of_the_mean_size": 0.0, "mean_absolute_difference_in_changes_between_members_as_percent_of_their_mean_size": null}, "optB88-vdW against rev-vdW-DF2": {"on_each_member's_sign": {"agree": 2, "disagree": 0}, "on_each_pair's_order": {"agree": 0, "disagree": 0, "too_close_to_tell": 1}, "mean_difference": 0.0, "mean_absolute_difference_as_percent_of_the_mean_size": 0.0, "mean_absolute_difference_in_changes_between_members_as_percent_of_their_mean_size": null}}}, {"quantity": "the lowest temperature at which the precursor by itself goes on depositing if its carbon can also become graphite with no barrier, in K", "methods_and_checks": ["Our own mean-field simulations of thermal ALD on one face of the film, every 25 °C from 50 to 650 °C, with rate constants from plane-wave DFT: rev-vdW-DF2's structures and vibrations, and each functional's single points. Doses are 10 Pa of the precursor for 2 s and 100 Pa of each co-reactant for 10 s. optB88-vdW is close kin to rev-vdW-DF2, and RPBE has no dispersion, which can give a molecule a false barrier to landing. The model has only the film's own surface and buries free carbon only where a quantity says so, so it can miss the decomposition that ends a real window. It assumes that by-products never return, so that an uphill cycle can run, that a dose of Si or B limits itself, and that just one layer of a compound film can react in a cycle, and mixes freely. It also assumes that H and a co-reactant's own species don't crowd the precursor's, though in DFT's layers they do. Many windows rest on that, so a note gives rev-vdW-DF2's value with shared crowding where it differs. Each cycle has its own list of steps, whose choice can change a carbon-bearing precursor's growth hundreds of times, and decide whether there is any. A full layer can jam, since a step's products need their whole size in it, which can give a false lack of growth. Growth can be very sensitive to those sizes: making one residue 7% smaller cut one cycle's a hundredfold, and giving fragments that differ only in H their own sizes, in place of one, moved some onsets by over 200 K, in several functionals alike. Growth counts as the film's where it's near its composition, the precursor doesn't go on depositing with its residues, and no one foreign solid stays favoured, with over one atom a nm² of its foreign elements on the face, through all the doses (in unlimited growth, the precursor's) of the last cycle, or of most of the last ones where they swing. One usually is after some dose, so a real film may be impure. Growth doesn't count as self-limited where a longer dose of the precursor, or of a co-reactant with Al or Zn, was found to raise the deposit steeply, to several layers. All four functionals put every checked deposition from a halide, a carbonyl or RuO4 too far uphill, by about half of its enthalpy's mean size, so a lack of growth, or etching, may be false even where they agree. This model missed our pass mark against published processes (70% of each outcome right, and temperatures within 50 K, better than guessing their median and 75% in order). So did an earlier version, whose cases guided its changes. It ran at its own doses, on flat faces, and is fitted to no case, but wasn't built blind to any. Growth counted, self-limited or not, at any temperature that the paper tried, unless one foreign solid stayed favoured. The figures are rev-vdW-DF2's. Its new cases are too few for a pass. Of 6 processes that grew the metal, it grew it in 3, but all of those are just old cases with one more dose. In 6 that grew an oxide or a nitride, it grew no metal, but nothing else either. For 7 precursors, its temperatures of decomposition were a mean 219 K from the published ones (42% of the absolute temperature; +162 K with its sign), or 120 K (23%; +40 K) if their carbon can become graphite, against 85 K for guessing their median. Many of the published ones are only upper bounds, and one is disputed. On the old cases, which are no test of the changes, it grew the metal in 19 of the 24 that did (RPBE in 4, and rev-vdW-DF2 in 2 if every adsorbate crowds every other), and wrongly in 3 of the 11 that didn't. It was off by 78 K (16%; +58 K) in 18 lowest reported temperatures of growth, against 47 K for guessing, and by 267 K (50%; +255 K) in 8 of decomposition, or 126 K (24%; +37 K) with graphite, against 86 K. Temperatures outside 50 to 650 °C count as those ends, and without graphite 9 of the 15 precursors didn't decompose below 650 °C. Most of the processes that grew the metal burn the ligands of Ru, Rh or Ir, and none confirms the model's growth from a chloride, or of a silicide or an aluminide. The model also missed our pass mark on published processes for Co, Cu, Ni, Pt, W and four nitrides, with no silicide or aluminide among them. They were listed beforehand, but the model was then changed after runs on closely related cycles, and a few weren't calculated. In rev-vdW-DF2 it grew the metal in 13 of 15 that did (7 if every adsorbate crowds every other, and 4 in RPBE), though two of those were only a Cu precursor's own decomposition. The count stayed at 13 until more of nitrogen's steps were added, which made it 14, but that came after these results had been seen, so the gain is no test. It grew the metal in just 2 of 12 more that had been set aside as poorer tests. It grew a conducting nitride in 2 of 10 that did, and only from 450 °C. Of 28 that gave an oxide, another nitride or nothing, it wrongly grew the conductor in 11 (4 with that crowding), and nothing in 14. With O₂ or O₃ as the only co-reactant, all 12 processes of Co, Cu, Ni and W really gave oxides, but it gave the metal in 7. It was off by a mean 122 K (23% of the absolute temperature; +89 K with its sign) in 11 lowest reported temperatures of growth, most of all on the nitrides, against 79 K for guessing their median. In 11 temperatures of decomposition, many only bounds and none on Cu or Ni, it was off by 264 K (51%; +264 K), or 135 K (26%; +84 K) with graphite, against 66 K. Those figures count as 650 °C the 2 that didn't grow below that, and the 7 that didn't decompose (1 with graphite)."], "members": [{"member": "Co(0001)", "note": "No temperature can be given in RPBE. With no Hubbard U, rev-vdW-DF2 forms CoO from its elements with a static energy of -1.58 eV, 32% less in size than r²SCAN+rVV10's -2.33, so it may miss an oxide. As the precursor lands, a ligand already lets go of much of its hold on the metal, so its binding includes that, and its first barriers aren't those of the whole molecule. Whether a search finds such a form is partly chance, and can make similar precursors' binding differ by over 2 eV. The precursor's carbon has no sink in the model's main runs, so any that stays shuts the face, and limits the growth by assumption. A lack of deposition by the precursor alone, or a window's upper end, is therefore no sign that it's stable. In the other limit, if its carbon can also become graphite with no barrier, which may be too easy, the precursor alone first goes on depositing at 175 °C in rev-vdW-DF2. Only bare C atoms and chains become graphite, so any other fragments can jam the face, and delay that by over 100 K. Near or below the simulated amounts of C*, DFT's layers rebuild the face or react, so their saturation is unsure, and a real face may go on reacting.", "rev-vdW-DF2": 448.0, "r²SCAN+rVV10": 473.0, "optB88-vdW": 423.0}, {"member": "CoAl(110)", "note": "No temperature can be given in RPBE. With shared crowding, 848 K. The precursor's carbon has no sink in the model's main runs, so any that stays shuts the face, and limits the growth by assumption. A lack of deposition by the precursor alone, or a window's upper end, is therefore no sign that it's stable. In the other limit, if its carbon can also become graphite with no barrier, which may be too easy, the precursor alone first goes on depositing at 550 °C in rev-vdW-DF2. Only bare C atoms and chains become graphite, so any other fragments can jam the face, and delay that by over 100 K.", "rev-vdW-DF2": 823.0, "r²SCAN+rVV10": 898.0, "optB88-vdW": 873.0}], "agreement": {"margin": 25.0, "all methods": {"on_each_member's_sign": {"agree": 2, "disagree": 0}, "on_each_pair's_order": {"agree": 1, "disagree": 0}}, "r²SCAN+rVV10 against rev-vdW-DF2": {"on_each_member's_sign": {"agree": 2, "disagree": 0}, "on_each_pair's_order": {"agree": 1, "disagree": 0}, "mean_difference": 50.0, "mean_absolute_difference_as_percent_of_the_mean_size": 7.9, "mean_absolute_difference_in_changes_between_members_as_percent_of_their_mean_size": 13.3}, "optB88-vdW against rev-vdW-DF2": {"on_each_member's_sign": {"agree": 2, "disagree": 0}, "on_each_pair's_order": {"agree": 1, "disagree": 0}, "mean_difference": 12.5, "mean_absolute_difference_as_percent_of_the_mean_size": 5.9, "mean_absolute_difference_in_changes_between_members_as_percent_of_their_mean_size": 20.0}}}, {"quantity": "the width of the film's window of self-limited growth up to 400 °C, in K (25 for each temperature in it)", "methods_and_checks": ["Our own mean-field simulations of thermal ALD on one face of the film, every 25 °C from 50 to 650 °C, with rate constants from plane-wave DFT: rev-vdW-DF2's structures and vibrations, and each functional's single points. Doses are 10 Pa of the precursor for 2 s and 100 Pa of each co-reactant for 10 s. optB88-vdW is close kin to rev-vdW-DF2, and RPBE has no dispersion, which can give a molecule a false barrier to landing. The model has only the film's own surface and buries free carbon only where a quantity says so, so it can miss the decomposition that ends a real window. It assumes that by-products never return, so that an uphill cycle can run, that a dose of Si or B limits itself, and that just one layer of a compound film can react in a cycle, and mixes freely. It also assumes that H and a co-reactant's own species don't crowd the precursor's, though in DFT's layers they do. Many windows rest on that, so a note gives rev-vdW-DF2's value with shared crowding where it differs. Each cycle has its own list of steps, whose choice can change a carbon-bearing precursor's growth hundreds of times, and decide whether there is any. A full layer can jam, since a step's products need their whole size in it, which can give a false lack of growth. Growth can be very sensitive to those sizes: making one residue 7% smaller cut one cycle's a hundredfold, and giving fragments that differ only in H their own sizes, in place of one, moved some onsets by over 200 K, in several functionals alike. Growth counts as the film's where it's near its composition, the precursor doesn't go on depositing with its residues, and no one foreign solid stays favoured, with over one atom a nm² of its foreign elements on the face, through all the doses (in unlimited growth, the precursor's) of the last cycle, or of most of the last ones where they swing. One usually is after some dose, so a real film may be impure. Growth doesn't count as self-limited where a longer dose of the precursor, or of a co-reactant with Al or Zn, was found to raise the deposit steeply, to several layers. All four functionals put every checked deposition from a halide, a carbonyl or RuO4 too far uphill, by about half of its enthalpy's mean size, so a lack of growth, or etching, may be false even where they agree. This model missed our pass mark against published processes (70% of each outcome right, and temperatures within 50 K, better than guessing their median and 75% in order). So did an earlier version, whose cases guided its changes. It ran at its own doses, on flat faces, and is fitted to no case, but wasn't built blind to any. Growth counted, self-limited or not, at any temperature that the paper tried, unless one foreign solid stayed favoured. The figures are rev-vdW-DF2's. Its new cases are too few for a pass. Of 6 processes that grew the metal, it grew it in 3, but all of those are just old cases with one more dose. In 6 that grew an oxide or a nitride, it grew no metal, but nothing else either. For 7 precursors, its temperatures of decomposition were a mean 219 K from the published ones (42% of the absolute temperature; +162 K with its sign), or 120 K (23%; +40 K) if their carbon can become graphite, against 85 K for guessing their median. Many of the published ones are only upper bounds, and one is disputed. On the old cases, which are no test of the changes, it grew the metal in 19 of the 24 that did (RPBE in 4, and rev-vdW-DF2 in 2 if every adsorbate crowds every other), and wrongly in 3 of the 11 that didn't. It was off by 78 K (16%; +58 K) in 18 lowest reported temperatures of growth, against 47 K for guessing, and by 267 K (50%; +255 K) in 8 of decomposition, or 126 K (24%; +37 K) with graphite, against 86 K. Temperatures outside 50 to 650 °C count as those ends, and without graphite 9 of the 15 precursors didn't decompose below 650 °C. Most of the processes that grew the metal burn the ligands of Ru, Rh or Ir, and none confirms the model's growth from a chloride, or of a silicide or an aluminide. The model also missed our pass mark on published processes for Co, Cu, Ni, Pt, W and four nitrides, with no silicide or aluminide among them. They were listed beforehand, but the model was then changed after runs on closely related cycles, and a few weren't calculated. In rev-vdW-DF2 it grew the metal in 13 of 15 that did (7 if every adsorbate crowds every other, and 4 in RPBE), though two of those were only a Cu precursor's own decomposition. The count stayed at 13 until more of nitrogen's steps were added, which made it 14, but that came after these results had been seen, so the gain is no test. It grew the metal in just 2 of 12 more that had been set aside as poorer tests. It grew a conducting nitride in 2 of 10 that did, and only from 450 °C. Of 28 that gave an oxide, another nitride or nothing, it wrongly grew the conductor in 11 (4 with that crowding), and nothing in 14. With O₂ or O₃ as the only co-reactant, all 12 processes of Co, Cu, Ni and W really gave oxides, but it gave the metal in 7. It was off by a mean 122 K (23% of the absolute temperature; +89 K with its sign) in 11 lowest reported temperatures of growth, most of all on the nitrides, against 79 K for guessing their median. In 11 temperatures of decomposition, many only bounds and none on Cu or Ni, it was off by 264 K (51%; +264 K), or 135 K (26%; +84 K) with graphite, against 66 K. Those figures count as 650 °C the 2 that didn't grow below that, and the 7 that didn't decompose (1 with graphite)."], "members": [{"member": "Co(0001)", "note": "With no Hubbard U, rev-vdW-DF2 forms CoO from its elements with a static energy of -1.58 eV, 32% less in size than r²SCAN+rVV10's -2.33, so it may miss an oxide. As the precursor lands, a ligand already lets go of much of its hold on the metal, so its binding includes that, and its first barriers aren't those of the whole molecule. Whether a search finds such a form is partly chance, and can make similar precursors' binding differ by over 2 eV. The precursor's carbon has no sink in the model's main runs, so any that stays shuts the face, and limits the growth by assumption. A lack of deposition by the precursor alone, or a window's upper end, is therefore no sign that it's stable. In the other limit, if its carbon can also become graphite with no barrier, which may be too easy, the precursor alone first goes on depositing at 175 °C in rev-vdW-DF2. Only bare C atoms and chains become graphite, so any other fragments can jam the face, and delay that by over 100 K. Near or below the simulated amounts of C*, DFT's layers rebuild the face or react, so their saturation is unsure, and a real face may go on reacting.", "rev-vdW-DF2": 0.0, "r²SCAN+rVV10": 0.0, "optB88-vdW": 0.0, "RPBE": 0.0}, {"member": "CoAl(110)", "note": "The precursor's carbon has no sink in the model's main runs, so any that stays shuts the face, and limits the growth by assumption. A lack of deposition by the precursor alone, or a window's upper end, is therefore no sign that it's stable. In the other limit, if its carbon can also become graphite with no barrier, which may be too easy, the precursor alone first goes on depositing at 550 °C in rev-vdW-DF2. Only bare C atoms and chains become graphite, so any other fragments can jam the face, and delay that by over 100 K.", "rev-vdW-DF2": 0.0, "r²SCAN+rVV10": 0.0, "optB88-vdW": 0.0, "RPBE": 0.0}], "agreement": {"margin": 25.0, "all methods but RPBE": {"on_each_member's_sign": {"agree": 0, "disagree": 0, "too_close_to_tell": 2}, "on_each_pair's_order": {"agree": 0, "disagree": 0, "too_close_to_tell": 1}}, "all methods": {"on_each_member's_sign": {"agree": 0, "disagree": 0, "too_close_to_tell": 2}, "on_each_pair's_order": {"agree": 0, "disagree": 0, "too_close_to_tell": 1}}, "r²SCAN+rVV10 against rev-vdW-DF2": {"on_each_member's_sign": {"agree": 0, "disagree": 0, "too_close_to_tell": 2}, "on_each_pair's_order": {"agree": 0, "disagree": 0, "too_close_to_tell": 1}, "mean_difference": 0.0, "mean_absolute_difference_as_percent_of_the_mean_size": null, "mean_absolute_difference_in_changes_between_members_as_percent_of_their_mean_size": null}, "optB88-vdW against rev-vdW-DF2": {"on_each_member's_sign": {"agree": 0, "disagree": 0, "too_close_to_tell": 2}, "on_each_pair's_order": {"agree": 0, "disagree": 0, "too_close_to_tell": 1}, "mean_difference": 0.0, "mean_absolute_difference_as_percent_of_the_mean_size": null, "mean_absolute_difference_in_changes_between_members_as_percent_of_their_mean_size": null}, "RPBE against rev-vdW-DF2": {"on_each_member's_sign": {"agree": 0, "disagree": 0, "too_close_to_tell": 2}, "on_each_pair's_order": {"agree": 0, "disagree": 0, "too_close_to_tell": 1}, "mean_difference": 0.0, "mean_absolute_difference_as_percent_of_the_mean_size": null, "mean_absolute_difference_in_changes_between_members_as_percent_of_their_mean_size": null}}}]}